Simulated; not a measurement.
{"formula": "V3WFe2", "space_group": "P4/mmm", "property": "orbital make-up of the electronic states", "method": {"name": "r²SCAN, with Löwdin's projections of the states", "program": "our DFT code", "known_error": "In our tests on 61 crystals, our DFT code and VASP agreed within 0.05 eV on a centre and 1 point on a share nine times in ten, but another choice of orbitals often changes a share by 10 to 60% of itself, and typically moves a centre by 0.1 eV, or by 0.3 for an early metal's d and 0.7 for a metal's p."}, "notes": ["Our DFT code projects the states on free atoms' orbitals, made orthogonal by Löwdin's method, and our own script averages over energy, so counts and shares are approximate.", "A shell's centre is the mean energy of the middle 80% of its filled states, over all its element's atoms, and its marks are the means around their 10% and 90% points. Its count includes its share of the bonds, so a formally empty shell has one too.", "Energies are from the Fermi level, and states are counted down to −12 eV, or −17 for V 3d and W 5d. A shell may have gaps between its marks, so its centre is a mean and needn't be a level. Weight in a distant band can pull a mark far out, and the centre too.", "Densities of states are of both spins, and are converged to about 5%, except beside narrow peaks and in dips. Those at the Fermi level are averaged over about 0.1 eV, so beside a steep edge they take in its tail.", "The rest of the states lies in shells that aren't named, such as most elements' outer s, or in no orbital, as between the atoms. Most metals' empty p shells aren't projected on, so their neighbours' counts and shares take in part of that weight.", "These states are calculated without spin–orbit coupling, which would split W 5d.", "The remaining notes are on the crystal's structure and ground state.", "r²SCAN puts the magnetic metals Cr, Fe and Co too low in energy beside many of their compounds, so one that has been made can seem unstable, most of all where that element is among its competing phases.", "r²SCAN can give a metal moments that are too large, or that the real one lacks, and can choose the wrong order."], "values": {"filled_shells": {"V 3d": {"electrons_per_atom": 3.9, "centre_eV": -2.1, "lower_mark_eV": -4.1, "upper_mark_eV": -0.6}, "W 5d": {"electrons_per_atom": 5.1, "centre_eV": -2.54, "lower_mark_eV": -4.4, "upper_mark_eV": -0.8}, "Fe 3d": {"electrons_per_atom": 6.7, "centre_eV": -2.93, "lower_mark_eV": -4.3, "upper_mark_eV": -1.1}}, "states_at_the_fermi_level_per_eV_per_atom": 0.71, "mean_states_per_eV_per_atom_in_ranges_from_the_fermi_level": {"−1.5 to 0 eV": 0.99, "−0.3 to 0 eV": 0.71, "0 to 0.3 eV": 0.69, "0 to 1.5 eV": 1.11}, "shares_at_the_fermi_level_percent": {"V 3d": 56, "Fe 3d": 19, "W 5d": 9, "the rest": 16}, "states_at_the_fermi_level_per_eV_per_atom_of_its_element": {"V 3d": 0.8, "W 5d": 0.39, "Fe 3d": 0.41}}, "structure": {"cell": {"a": 3.005, "c": 8.868}, "sites": [["V", "1a", 0, 0, 0], ["V", "2g", 0, 0, 0.3278], ["W", "1d", 0.5, 0.5, 0.5], ["Fe", "2h", 0.5, 0.5, 0.163]], "relaxed_in": "r²SCAN", "starting_structure": "a calculated one from the Alexandria database"}, "ground_state": {"method": "r²SCAN", "program": "our DFT code", "energy_above_hull_meV_per_atom": 62, "magnetic_order": "ferrimagnetic"}, "notes_on_the_results": {"notes": ["Within 1.5 eV of the Fermi level the density of states, per eV and atom and averaged over about 0.1 eV, is highest (1.57) at the upper end of that range. Within 1.5 eV of the Fermi level it is lowest (0.63) at −0.35 eV."]}, "run_times": {"this_property": ["Our DFT code, r²SCAN single point with density of states (6 atoms, 576 k-points, 3,872-point k-mesh for the density of states, spin-polarised): 39 s on 16 vCPUs (Intel Xeon)."]}}